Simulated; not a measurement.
{"formula": "Ca2YSnO", "space_group": "P4/mmm", "property": "Mössbauer parameters", "of": {"nucleus": "119Sn"}, "method": {"name": "r²SCAN", "program": "dft", "known_error": "In our tests its isomer shifts missed 27 measured ones by 0.12 mm/s on average, and its splittings were typically a quarter off, and too large for tin(II)."}, "notes": ["The parameters are for atoms at rest. Velocities are for the γ ray of 23.87 keV. The splitting has the sign of eQVzz, for the excited level's tabulated quadrupole moment Q of −132 mb (Stone, IAEA, INDC(NDS)-0833, 2021).", "The isomer shift is against CaSnO₃ or SnO₂, from the density at the nucleus by a straight line that is fitted to the measured shifts of 27 sites. How well it ranks similar crystals hasn't been tested.", "Spin–orbit coupling is left out, which can move the gradients at and beside Sn. In our tests it moved some heavy elements' by next to nothing, and Bi's in Bi₂Se₃ by over half."], "values": {"sites": {"Sn": {"isomer_shift_mm_per_s": 1.63, "quadrupole_splitting_mm_per_s": 0.11, "Vzz_1e21_V_per_m2": -1.34, "asymmetry": 0, "Vzz_axis": "along c"}}}, "structure": {"cell": {"a": 4.782, "c": 4.783}, "sites": [["Ca", "2e", 0, 0.5, 0.5], ["Y", "1a", 0, 0, 0], ["Sn", "1c", 0.5, 0.5, 0], ["O", "1b", 0, 0, 0.5]], "relaxed_in": "r²SCAN", "starting_structure": "a calculated one from the Alexandria database"}, "ground_state": {"method": "r²SCAN", "program": "dft", "energy_above_hull_meV_per_atom": 114, "magnetic_order": "none"}, "notes_on_the_results": {"notes": ["At Sn, a coarser mesh of k-points changes the quadrupole splitting by 0.01 mm/s.", "By Löwdin's projections, Sn's valence shell holds 1.35 s and 3.47 p electrons, of which the p orbital along the axis of Vzz holds 1.18 electrons, and the two across it 1.14 each on average. These counts move charge from anions to cations, so they compare only between sites with like neighbours, and to about 0.03 electron. In our tests an imbalance of under 0.2 electron followed the gradient poorly. In a few test crystals an s electron was worth about +3.6 mm/s of shift, and a p electron −0.4."]}, "run_times": {"this_property": ["r²SCAN single point with electric field gradients, 2 runs (5 atoms): 15 s (1,694 k-points) and 33 s (3,456 k-points) on 4 vCPUs (Intel Xeon).", "r²SCAN single point (5 atoms, 864 k-points): 16 s on 4 vCPUs (Intel Xeon).", "Together these used 4.3 vCPU-minutes."]}}